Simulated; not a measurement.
{"series": "Ti(CH3CH(CH2)CH3)(CH3)Cl2* → Ti(CH3)Cl2* + CH3CH(CH2)CH3* (CH3CH(CH2)CH3 is isobutyl, C4H9), on the clean faces of conductors", "what_changes": "the face", "about": "These values are gathered from the members' own records, and the series may have further members that aren't given here. A pair of members is compared in the methods that have both. The methods disagree on it if two put it in opposite orders, each by more than any stated margin, and it's otherwise too close to tell if one is within that margin. Signs are counted likewise. A percentage is null where the mean size is within the margin. Agreement between methods doesn't show that they're right.", "quantities": [{"quantity": "the reaction's energy, in eV", "methods_and_checks": ["Plane-wave PAW DFT. rev-vdW-DF2 made the structures and vibrations, from starts that learned potentials proposed, and r²SCAN+rVV10, optB88-vdW and RPBE are single points on those structures. optB88-vdW is close kin to rev-vdW-DF2, so their agreement shows little, and RPBE has no dispersion, so it binds large fragments too weakly. A star marks what is adsorbed. Each fragment is alone in its cell on a clean face, where a film that grows is crowded and rough. Energies are electronic, with no zero-point energy unless they say so. Against 9 binding energies of H, O and small molecules on Ru, Rh and Ir, derived from measurements, the mean absolute error was 0.33 eV (29% of the mean size) in rev-vdW-DF2, 0.49 (43%) in r²SCAN+rVV10, 0.33 (29%) in optB88-vdW and 0.29 (25%) in RPBE. In rev-vdW-DF2, all of them were too strong. RPBE's error is mostly that of NH₃ and two alkanes, which it binds too weakly or not at all. In rev-vdW-DF2, 7 differences between them of over 0.2 eV (0.61 on average) were 25% off, and 100% had the right sign. So rev-vdW-DF2 missed our pass mark (0.2 eV and 25%, with differences under 50% off and 85% right in sign). Trends between faces are barely tested. No measured case had a halogen, a precursor or a large ligand, or was on Mo or a compound. In all 26 whole reactions that were checked against tabulated enthalpies (of metal halides, carbonyls and RuO₄), all four methods put the way from the gaseous precursor to the film too far uphill, by a mean 1.6 to 1.9 eV a molecule (47% to 57% of the mean size). Their spread doesn't show this error, and how it's shared among the steps is unknown."], "members": [{"member": "Al₃Ti(110)", "note": "Ti(CH3)Cl2* has a moment in r²SCAN+rVV10 that differs from rev-vdW-DF2's by over 2 μB, so that energy may include the slab's own magnetism.", "rev-vdW-DF2": 0.23, "r²SCAN+rVV10": 0.17, "optB88-vdW": 0.21, "RPBE": -0.11}, {"member": "γ-TiAl(110)", "note": "Ti(CH3)Cl2* has a moment, but r²SCAN+rVV10 would make the whole slab a magnet. So that method ran without spin, and its energy includes rev-vdW-DF2's change with spin, of -0.01 eV. Ti(CH3)Cl2* has a moment in RPBE that differs from rev-vdW-DF2's by over 2 μB, so that energy may include the slab's own magnetism.", "rev-vdW-DF2": 0.3, "r²SCAN+rVV10": 0.41, "optB88-vdW": 0.28, "RPBE": -0.09}], "agreement": {"margin": 0.05, "all methods but RPBE": {"on_each_member's_sign": {"agree": 2, "disagree": 0}, "on_each_pair's_order": {"agree": 1, "disagree": 0}}, "all methods": {"on_each_member's_sign": {"agree": 0, "disagree": 2}, "on_each_pair's_order": {"agree": 0, "disagree": 0, "too_close_to_tell": 1}}, "r²SCAN+rVV10 against rev-vdW-DF2": {"on_each_member's_sign": {"agree": 2, "disagree": 0}, "on_each_pair's_order": {"agree": 1, "disagree": 0}, "mean_difference": 0.025, "mean_absolute_difference_as_percent_of_the_mean_size": 32.1, "mean_absolute_difference_in_changes_between_members_as_percent_of_their_mean_size": 242.9}, "optB88-vdW against rev-vdW-DF2": {"on_each_member's_sign": {"agree": 2, "disagree": 0}, "on_each_pair's_order": {"agree": 1, "disagree": 0}, "mean_difference": -0.02, "mean_absolute_difference_as_percent_of_the_mean_size": 7.5, "mean_absolute_difference_in_changes_between_members_as_percent_of_their_mean_size": 0.0}, "RPBE against rev-vdW-DF2": {"on_each_member's_sign": {"agree": 0, "disagree": 2}, "on_each_pair's_order": {"agree": 0, "disagree": 0, "too_close_to_tell": 1}, "mean_difference": -0.365, "mean_absolute_difference_as_percent_of_the_mean_size": 137.7, "mean_absolute_difference_in_changes_between_members_as_percent_of_their_mean_size": 71.4}}}, {"quantity": "the barrier, as the rise from the reactants to the highest of them, the top and the products, in eV", "methods_and_checks": ["Plane-wave PAW DFT. rev-vdW-DF2 made the structures and vibrations, from starts that learned potentials proposed, and r²SCAN+rVV10, optB88-vdW and RPBE are single points on those structures. optB88-vdW is close kin to rev-vdW-DF2, so their agreement shows little, and RPBE has no dispersion, so it binds large fragments too weakly. A star marks what is adsorbed. Each fragment is alone in its cell on a clean face, where a film that grows is crowded and rough. Energies are electronic, with no zero-point energy unless they say so. Against 15 barriers of small molecules on Ru, Rh, Ir and NiAl, derived from measurements (three are those of functionals that match molecular beams, one of them RPBE), the mean absolute error was 0.41 eV (46% of the mean size) in rev-vdW-DF2, 0.50 (55%) in r²SCAN+rVV10, 0.35 (39%) in optB88-vdW and 0.16 (18%) in RPBE. On average rev-vdW-DF2 put the 7 from the gas 0.56 eV (77%) too low, the 5 splittings on the surface 0.29 eV (31%) too low and the 3 recombinations 0.28 eV (22%) too high. In rev-vdW-DF2, 29 differences between them of over 0.2 eV (0.87 on average) were 58% off, and 86% had the right sign. So rev-vdW-DF2 missed our pass mark (0.2 eV and 25%, with differences under 50% off and 85% right in sign). RPBE met it. Trends between faces are barely tested. No measured case had a halogen, a precursor or a large ligand, or was on Mo or a silicide. In all 26 whole reactions that were checked against tabulated enthalpies (of metal halides, carbonyls and RuO₄), all four methods put the way from the gaseous precursor to the film too far uphill, by a mean 1.6 to 1.9 eV a molecule (47% to 57% of the mean size). Their spread doesn't show this error, and how it's shared among the steps is unknown."], "members": [{"member": "Al₃Ti(110)", "note": "Ti(CH3)Cl2* has a moment in r²SCAN+rVV10 that differs from rev-vdW-DF2's by over 2 μB, so that energy may include the slab's own magnetism.", "rev-vdW-DF2": 0.53, "r²SCAN+rVV10": 0.53, "optB88-vdW": 0.55, "RPBE": 0.43}, {"member": "γ-TiAl(110)", "note": "Ti(CH3)Cl2* has a moment, but r²SCAN+rVV10 would make the whole slab a magnet. So that method ran without spin, and its energy includes rev-vdW-DF2's change with spin, of -0.01 eV. Ti(CH3)Cl2* has a moment in RPBE that differs from rev-vdW-DF2's by over 2 μB, so that energy may include the slab's own magnetism. On a rigid slab the saddle has no imaginary mode, so its lowest one is left out of the rates. The top has a moment, but r²SCAN+rVV10 would make the whole slab a magnet. So that method ran without spin, and its energy includes rev-vdW-DF2's change with spin, of -0.01 eV. The top has a moment in RPBE that differs from rev-vdW-DF2's by over 2 μB, so that energy may include the slab's own magnetism.", "rev-vdW-DF2": 0.63, "r²SCAN+rVV10": 0.69, "optB88-vdW": 0.64, "RPBE": 0.53}], "agreement": {"margin": 0.05, "all methods but RPBE": {"on_each_member's_sign": {"agree": 2, "disagree": 0}, "on_each_pair's_order": {"agree": 1, "disagree": 0}}, "all methods": {"on_each_member's_sign": {"agree": 2, "disagree": 0}, "on_each_pair's_order": {"agree": 1, "disagree": 0}}, "r²SCAN+rVV10 against rev-vdW-DF2": {"on_each_member's_sign": {"agree": 2, "disagree": 0}, "on_each_pair's_order": {"agree": 1, "disagree": 0}, "mean_difference": 0.03, "mean_absolute_difference_as_percent_of_the_mean_size": 5.2, "mean_absolute_difference_in_changes_between_members_as_percent_of_their_mean_size": 60.0}, "optB88-vdW against rev-vdW-DF2": {"on_each_member's_sign": {"agree": 2, "disagree": 0}, "on_each_pair's_order": {"agree": 1, "disagree": 0}, "mean_difference": 0.015, "mean_absolute_difference_as_percent_of_the_mean_size": 2.6, "mean_absolute_difference_in_changes_between_members_as_percent_of_their_mean_size": 10.0}, "RPBE against rev-vdW-DF2": {"on_each_member's_sign": {"agree": 2, "disagree": 0}, "on_each_pair's_order": {"agree": 1, "disagree": 0}, "mean_difference": -0.1, "mean_absolute_difference_as_percent_of_the_mean_size": 17.2, "mean_absolute_difference_in_changes_between_members_as_percent_of_their_mean_size": 0.0}}}]}